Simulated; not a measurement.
{"formula": "SnO2", "space_group": "P4_2/mnm", "property": "the phonon spectrum, its stability, and the vibrational entropy and zero-point energy", "method": {"name": "harmonic phonons, starting from the crystal as relaxed in r²SCAN", "program": "dft", "settings": {"functional": "PBEsol"}, "run_in": "PBEsol", "as_run": ["The crystal was first relaxed again in that method, from 12.09 to 12.18 Å³ per atom.", "The LO–TO splitting is from Born charges and ε∞ found by perturbation theory with PBEsol."], "by_quantity": ["standard entropy: PBEsol, harmonic, at 298 K, on the crystal relaxed again in that", "heat capacity: PBEsol, harmonic, at constant volume, at 298 K, on the crystal relaxed again in that", "highest phonon at Γ without LO–TO splitting: PBEsol, harmonic, on the crystal relaxed again in that"], "in_general": "Force constants come from frozen waves, after relaxing the crystal again if the functional is another, and the LO–TO splitting from Born charges. Anharmonicity is left out, so a structure that heat keeps stable can have imaginary modes. Soft modes depend strongly on the cell, and therefore on the functional. Nine in ten simple crystals' entropies lie within 6% of measured ones (76 tests; CRC Handbook; Robie and Hemingway, 1995). The DFT code gives the forces and Born charges. Our own scripts find the force constants and frequencies at the calculated wavevectors. phonopy interpolates between them, and the scripts sum over its modes."}, "notes": ["Harmonic phonons with PBEsol, by frozen waves at 7 distinct wavevectors, interpolated by phonopy from a superlattice that is at least 11 Å across. The crystal was first relaxed again in that method, from 12.09 to 12.18 Å³ per atom. The LO–TO splitting is from Born charges and ε∞ found by perturbation theory with PBEsol.", "Dispersion: every mode's frequency in cm⁻¹ along three lines from Γ, in the reciprocal axes of the conventional cell, up to the wave that doubles the primitive cell. A point with * is interpolated. At ζ = 0 the modes have the field of a long wave along that line."], "structure": {"cell": {"a": 4.76, "c": 3.201}, "sites": [["Sn", "2a", 0, 0, 0], ["O", "4f", 0.3059, 0.3059, 0]], "relaxed_in": "r²SCAN", "starting_structure": "a measured one from the Crystallography Open Database"}, "values": {"has_no_imaginary_phonon_by_PBEsol": true, "lowest_optical_phonon_at_Γ_(negative_if_imaginary)_by_PBEsol_in_cm⁻¹": 103, "highest_phonon_at_Γ_without_the_LO_shift_by_PBEsol_in_cm⁻¹": 733, "lowest_phonon_among_the_waves_that_double_the_cell_(negative_if_imaginary)_by_PBEsol_in_cm⁻¹": 78, "most_imaginary_phonon_(negative_or_0_if_there_is_none)_by_PBEsol_in_cm⁻¹": 0, "top_of_the_phonon_spectrum_by_PBEsol_in_cm⁻¹": 734, "mean_phonon_frequency_by_PBEsol_in_cm⁻¹": 368, "ratio_of_the_lowest_phonon_gap's_upper_edge_to_its_lower_(1_if_there_is_no_gap)_by_PBEsol": 1.28, "zero-point_energy_by_PBEsol_in_meV_per_atom": 68.5, "vibrational_entropy_at_298_K_by_PBEsol_in_J/(K·mol_of_atoms)": 18.6, "harmonic_heat_capacity_at_298_K_by_PBEsol_in_J/(K·mol_of_atoms)": 18.8}, "notes_on_the_results": {"notes": ["Structure in PBEsol: {\"group\": \"P4_2/mnm\", \"cell\": {\"a\": 4.769, \"c\": 3.212}, \"sites\": [[\"Sn\", \"2a\", 0, 0, 0], [\"O\", \"4f\", 0.3063, 0.3063, 0]]} Neighbours: Sn has 6 O at 2.07 Å [SnO₆ octahedron, angles 78 to 102°]. O has 3 Sn at 2.07 Å. The shortest Sn–Sn distance is 3.21 Å.", "Stability: no mode is imaginary at the wavevectors that were calculated, and the interpolation finds none between them, though it can miss a weak instability to a uniform strain.", "At Γ the optical modes are at 103, 143, 220 (×2), 271 (×2), 341, 448, 454 (×2), 545, 576 (×2), 608 and 733 cm⁻¹. That is without the field of a longitudinal wave, which raises no mode above the highest. No mode elsewhere is higher.", "On the zone's boundary, where a wave doubles the cell, the lowest mode at each point is 78 cm⁻¹ at M, 96 cm⁻¹ at A, 107 cm⁻¹ at X, 119 cm⁻¹ at R and 126 cm⁻¹ at Z. The softest has 90% of its kinetic energy on Sn, and moves the atoms mostly perpendicular to c. Sn moves furthest.", "Branches, with each element's share of their kinetic energy: 10 from 0 to 341 cm⁻¹ (57% Sn, 43% O); 8 from 437 to 734 cm⁻¹ (96% O). The gap between them is 96 cm⁻¹ wide, and the frequency of its upper edge is 1.28 times that of its lower edge.", "The mean frequency is 368 cm⁻¹. By element it is 205 for Sn and 450 for O. At 298 K the root-mean-square displacement along one axis, averaged over all directions, is 0.057 Å for Sn and 0.079 Å for O.", "The zero-point energy is 68.5 meV per atom, and the vibrational free energy, with it, is 43 meV per atom at 298 K, −40 at 600 K and −206 at 1000 K. At 298 K the entropy is 18.6 and the heat capacity at constant volume 18.8 J/(K·mol of atoms), which is 75% of 3R. These leave out anharmonicity and thermal expansion.", "Along (ζ, 0, 0), ζ = 0: 0 (×3), 103, 143, 220, 257, 271, 322, 341, 448, 454 (×2), 545, 576, 608, 710, 733; ζ = 1/8*: 30, 46, 51, 112, 141, 220, 254, 265, 322, 341, 441, 453, 465, 543, 576, 604, 714, 733; ζ = 1/4*: 59, 89, 100, 132, 136, 219, 245, 249, 321, 337, 437, 451, 481, 536, 576, 594, 721, 732; ζ = 3/8*: 85, 124, 126, 144, 151, 212, 229, 232, 322, 331, 438, 446, 498, 526, 577, 585, 727, 732; ζ = 1/2: 107 (×2), 149 (×2), 185 (×2), 224 (×2), 325 (×2), 442 (×2), 513 (×2), 580 (×2), 730 (×2).", "Along (ζ, ζ, 0), ζ = 0: as above; ζ = 1/8*: 26, 42, 92, 120, 140, 221, 241, 268, 321, 340, 438, 455, 470, 541, 577, 600, 714, 734; ζ = 1/4*: 51, 79, 130, 156, 165, 193, 225, 259, 324, 337, 438, 457, 486, 528, 580, 587, 718, 732; ζ = 3/8*: 70, 105, 120, 123, 192, 206, 227, 244, 332, 337, 450, 459, 497, 511, 580, 581, 720, 725; ζ = 1/2: 78 (×2), 115 (×2), 215 (×2), 227 (×2), 338 (×2), 459 (×2), 501 (×2), 580 (×2), 721 (×2).", "Along (0, 0, ζ), ζ = 0: 0 (×3), 103, 143, 220 (×2), 271 (×2), 341, 454 (×2), 545, 576 (×2), 608, 653, 733; ζ = 1/8*: 46 (×2), 100, 120, 173, 216 (×2), 264 (×2), 336, 469 (×2), 551, 572 (×2), 607, 653, 730; ζ = 1/4*: 86 (×2), 158, 189, 208 (×2), 231, 250 (×2), 320, 501 (×2), 562, 564 (×2), 605, 652, 720; ζ = 3/8*: 114 (×2), 192 (×2), 205, 243 (×2), 255, 278, 291, 526 (×2), 557 (×2), 572, 599, 657, 702; ζ = 1/2: 126 (×2), 181 (×2), 243 (×2), 252 (×2), 288 (×2), 536 (×2), 554 (×2), 584 (×2), 677 (×2)."]}, "run_times": {"this_calculation": ["PBEsol single point, 7 runs (6 atoms): from 1 s (175 k-points) to 56 s (720 k-points) on 4 vCPUs (Intel Xeon), summing to 2.5 min.", "PBEsol single point, 18 runs: from 8 s (12 atoms, 360 k-points) to 65 s (24 atoms, 180 k-points) on 16 vCPUs (Intel Xeon), summing to 7.5 min.", "PBEsol relaxation, 2 runs (6 atoms): 5 s (175 k-points, 6 steps) and 10 s (250 k-points, 2 steps) on 4 vCPUs (Intel Xeon).", "PBEsol single point with band energies, 2 runs (6 atoms, 300 k-points): 4 s (bands at 165 k-points) and 4 s (bands at 3 k-points) on 4 vCPUs (Intel Xeon).", "PBEsol DFPT permittivity and Born charges with their ground state (6 atoms, 300 k-points, 1,200-point k-mesh for the field's response in a reduced basis): 2.7 min on 4 vCPUs (Intel Xeon).", "phonopy, phonon spectrum and thermal properties from given force constants (6 atoms): 2 s on 4 vCPUs (AMD EPYC).", "phonopy, phonon dispersion from given force constants (6 atoms): 1 s on 4 vCPUs (AMD EPYC).", "Together these used 2.4 vCPU-hours."]}}